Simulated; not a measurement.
{"formula": "VRuRhAl", "space_group": "F-43m", "property": "magnetocrystalline anisotropy and orbital moments", "method": {"name": "r²SCAN with spin–orbit coupling, by second variation with a local stand-in for r²SCAN's exchange–correlation kernel in the spins' response", "program": "dft", "known_error": "We haven't tested its orbital moments against measurements."}, "notes": ["Orbital moments are means over a site's atoms, within atomic spheres, in second variation, and positive where parallel to the atom's spin.", "The finest k-mesh has 729 points, with 43 empty bands and a smearing of 0.1 eV.", "The remaining notes are on the crystal's structure and ground state.", "r²SCAN can give a metal moments that are too large, or that the real one lacks, and can choose the wrong order."], "values": {"anisotropy_constant_MJ_per_m3": null, "spin_magnetisation_T": 0.21, "orbital_moments_μB": {"spins along a": {"Ru": 0.015, "Rh": -0.012}}}, "structure": {"cell": {"a": 5.982}, "sites": [["V", "4a", 0, 0, 0], ["Ru", "4c", 0.25, 0.25, 0.25], ["Rh", "4d", 0.75, 0.75, 0.75], ["Al", "4b", 0.5, 0.5, 0.5]], "relaxed_in": "r²SCAN", "starting_structure": "a calculated one from the Alexandria database"}, "ground_state": {"method": "r²SCAN", "program": "dft", "energy_above_hull_meV_per_atom": 58, "magnetic_order": "ferromagnetic"}, "notes_on_the_results": {"notes": ["Spin–orbit coupling is added to the collinear state by second variation. In r²SCAN the spin moments within atomic spheres are V 0.94, Ru −0.12, Rh 0.10 μB.", "The crystal and its order are cubic, so to second order in the coupling no direction is favoured. The fourth-order constant that is left isn't calculated. In a metal it is usually some hundredths of a MJ/m³, but can be much more where an atom has a large orbital moment."]}, "run_times": {"this_property": ["r²SCAN single point with force-theorem magnetic anisotropy (4 atoms, 9×9×9 k-mesh, spin-polarised): 37 s on 4 vCPUs (Intel Xeon)."]}}